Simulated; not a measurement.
{"formula": "Sr2Ni", "space_group": "Pnma", "property": "electric field gradients and quadrupole couplings", "method": {"name": "r²SCAN+rVV10", "program": "our DFT code", "known_error": "In our tests on 74 crystals, none a known magnet or with a U, 83 quadrupole couplings lay typically 10% from the measured ones, but small ones can be far off, and in four salts with nearly degenerate d orbitals Fe's Mössbauer splittings were mostly 1.6 to 3 times too large."}, "notes": ["The gradients are for atoms at rest. Vzz is the tensor's principal value of largest size. A coupling is the size of eQVzz/h, for the isotope's tabulated quadrupole moment Q (Stone, IAEA, INDC(NDS)-0833, 2021). A site's number counts its element's sites in the structure's order.", "The gradient at Ni is less sure than the known error says. In our repeats of gradients over 0.3 × 10²¹ V/m² that passed our other checks, our DFT code's and VASP's sizes differed by over a quarter at 17 of 48 sites of Ni and 12 of 44 of Ir, against 4% of all others."], "caution": "Some of these results are doubtful; see the notes after them.", "values": {"sites": {"Sr1": {"Vzz_1e21_V_per_m2": -5.29, "asymmetry": 0.5, "isotope": "87Sr", "quadrupole_coupling_size_MHz": 39.0, "highest_NQR_line_MHz": 6.37}, "Sr2": {"Vzz_1e21_V_per_m2": -4.07, "asymmetry": 0.8, "isotope": "87Sr", "quadrupole_coupling_size_MHz": 30.0, "highest_NQR_line_MHz": 4.73}, "Ni": {"Vzz_1e21_V_per_m2": -1.86, "asymmetry": 0.53, "isotope": "61Ni", "quadrupole_coupling_size_MHz": 7.28, "highest_NQR_line_MHz": 3.8}}}, "structure": {"cell": {"a": 6.741, "b": 4.17, "c": 15.502}, "sites": [["Sr", "4c", 0.1449, 0.25, 0.1592], ["Sr", "4c", 0.3371, 0.25, 0.9115], ["Ni", "4c", 0.4327, 0.25, 0.509]], "relaxed_in": "r²SCAN+rVV10", "starting_structure": "a calculated one from the Alexandria database"}, "ground_state": {"method": "r²SCAN+rVV10", "program": "our DFT code", "energy_above_hull_meV_per_atom": 34, "magnetic_order": "antiferromagnetic", "kind_of_order_is_decided_in_this_method": false}, "notes_on_the_results": {"notes": ["By Löwdin's projections, Ni's d orbitals hold 8.92 electrons, and dxy + dx²−y² − (dxz + dyz)/2 − dz² is −0.16, with z along the axis of Vzz. These counts move charge from anions to cations, so they compare only between sites with like neighbours, and to about 0.03 electron. A positive imbalance makes Vzz more positive, but uneven p orbitals, which aren't counted, often outweigh it.", "At Sr1 and Sr2, a coarser mesh of k-points may change the gradient by up to a quarter, or by 0.04 × 10²¹ V/m² where it is small.", "The gradients are those of the magnetic state, whose order, uneven filling of the orbitals or slight distortion can give a site a gradient or an asymmetry that the structure's symmetry forbids. Where it makes a site's atoms differ, the largest is given. Vzz runs from −1.86 to −1.67 at Ni, from −5.29 to −4.80 at Sr1 and from −4.07 to +3.76 at Sr2. An NQR line leaves out the hyperfine field of that order, which would split it.", "The remaining notes are on the crystal's structure and ground state.", "The magnetic order is undecided, since the lowest states are too close to rank with confidence. DFT often gives a metal weak moments that the real one lacks, so this one's may not be real."]}, "run_times": {"this_property": ["Our DFT code, r²SCAN+rVV10 single point with electric field gradients (24 atoms, 208 k-points, spin-polarised): 24 min on 32 vCPUs (Intel Xeon).", "Our DFT code, r²SCAN+rVV10 single point with electric field gradients (24 atoms, 108 k-points, spin-polarised): 26 min on 16 vCPUs (Intel Xeon).", "Our DFT code, r²SCAN+rVV10 single point (24 atoms, 96 k-points, spin-polarised): 65 min on 16 vCPUs (Intel Xeon).", "Together these used 37 vCPU-hours."]}}